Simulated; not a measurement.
{"formula": "Na2CoH5", "space_group": "P4/mmm", "property": "relaxed structure and formation energy", "method": {"name": "r²SCAN", "program": "dft", "known_error": "On compounds other than oxides and halides in our tests, it missed measured formation enthalpies by 0.06 eV per atom and volumes by 1.6% on average. Its competing phases and elements may have used any of our builds. Put on one zero, their energies agreed within 0.13 meV per atom in nine of ten, but about one magnetic run in fifty ended in another state."}, "notes": ["A learned potential took the relaxation's first steps, and DFT finished it. No distortion of lower symmetry was looked for, except any that an order of spins or orbitals brings, so the crystal may be unstable against one.", "The hull is built from a list of measured and predicted phases of these elements, in the same method. Most of those were relaxed by a learned potential and then loosely by DFT, which in a few left the potential's cell as it was.", "In our tests the cohesive energies of 22 transition metals missed by 0.4 eV per atom on average, and a compound carries its elements' errors in proportion.", "The formation energy leaves out zero-point energy, which matters with so much hydrogen.", "A label such as H1 counts that element's sites, in the structure's order.", "The formation energy is relative to bcc Na, ferromagnetic fcc Co (lower in r²SCAN than its usual form) and H₂ molecules.", "Our list of phases has no other structure of this formula, so none was compared.", "r²SCAN puts the magnetic metals Cr, Fe and Co too low in energy beside many of their compounds, so this crystal's energy above the hull may be too high."], "structure": {"cell": {"a": 5.086, "c": 3.163}, "sites": [["Na", "2e", 0, 0.5, 0.5], ["Co", "1a", 0, 0, 0], ["H", "1b", 0, 0, 0.5], ["H", "4j", 0.2142, 0.2142, 0]], "relaxed_in": "r²SCAN", "before_relaxation": {"source": "a calculated one, made by putting other elements into a structure from the Materials Project or the Crystallography Open Database and relaxing it with the learned potential PET-OMat", "space_group": "P4/mmm", "cell": {"a": 5.14, "c": 3.202}, "sites": [["Na", "2e", 0, 0.5, 0.5], ["Co", "1a", 0, 0, 0], ["H", "1b", 0, 0, 0.5], ["H", "4j", 0.2138, 0.2138, 0]]}}, "values": {"formation_energy_eV_per_atom": -0.233, "energy_above_hull_meV_per_atom": 25, "cohesive_energy_eV_per_atom": 2.55, "band_gap_eV": 1.02, "gap_is_direct": false, "least_direct_gap_eV": 1.14, "density_g_per_cm3": 2.23, "volume_Å3_per_atom": 10.23, "magnetic_order": "none", "dimensions_of_bonding": 3, "is_polar": false, "nearest_neighbours_Å": {"Co–H": 1.54, "Na–H": 2.41}, "neighbours": {"Na": "10 H (8 at 2.41 and 2 at 2.54 Å)", "Co": "6 H (4 at 1.54 and 2 at 1.58 Å) [CoH₆ octahedron]", "H1": "2 Co at 1.58 Å (180° apart) and 4 Na at 2.54 Å", "H2": "1 Co at 1.54 Å and 4 Na at 2.41 Å"}, "shortest_distances_of_other_pairs_Å": {"Na–Co": 2.99, "Na–Na": 3.16, "Co–Co": 3.16}, "lowest_mixture_of_other_formulas": [{"formula": "Na3CoH6", "space_group": "Pnma", "share_of_atoms": 0.833, "formation_energy_eV_per_atom": -0.31, "structure_is_from": "OQMD"}, {"formula": "H2", "share_of_atoms": 0.125}, {"formula": "Co", "share_of_atoms": 0.042}], "energy_above_that_mixture_meV_per_atom": 25}, "notes_on_the_results": {"notes": ["Through its 10 H, Na shares faces with 6 Na and 4 Co, and corners with 10 Na. Through its 6 H, Co shares faces with 8 Na, and corners with 2 Co (Co–H–Co 180°).", "No moments survive from a start with parallel spins.", "The band gap is indirect, from M to Z. The least direct gap lies at Z.", "At its size, the gap in r²SCAN is typically 20 to 40% too narrow, by our tests, and can be under half the real one."]}, "run_times": {"relaxation_and_ground_state": ["r²SCAN single point, 2 runs (8 atoms): 5 s (175 k-points, spin-polarised) and 8 s (448 k-points) on 4 vCPUs.", "r²SCAN relaxation (8 atoms, 175 k-points, 5 steps): 4 s on 4 vCPUs (AMD EPYC).", "r²SCAN single point with band energies, 2 runs (8 atoms, 175 k-points): 5 s (bands at 88 k-points) and 5 s (bands at 19 k-points) on 4 vCPUs (Intel Xeon).", "Together these used 1.8 vCPU-minutes."]}}